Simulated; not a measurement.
{"formula": "Co4Ni4Ir", "space_group": "I4/mmm", "property": "optical response and colour of a metal", "method": {"name": "r²SCAN", "program": "dft", "known_error": "In our tests on 21 metals, its reflectance near 633 nm missed the measured one by 4 percentage points in the median, but by 19 to 28 in copper, TiN and AuAl₂, and in an earlier test by 38 in VN."}, "notes": ["The spectrum is that of independent particles, without local fields or spin–orbit coupling. The free electrons' damping isn't calculated, but taken as 0.1 eV. The transitions between bands are smeared by 0.1 eV, and their lifetimes, which would smooth peaks and dips, are left out.", "A reflectance is a flat surface's at normal incidence, and the colour is that of its mirror reflection in daylight. They and ε are means over polarisations. The film is free-standing and has that mean ε, and the sunlight is AM1.5G. The sphere is far smaller than the wavelength, and a value for a range is a mean over photon energy.", "These are the figures of the magnetic order that is given, and can change much with that order. The plasma energy and colour can be far off if the moments are false.", "The lowest plasmon is taken as the first energy at which ε₁ rises through zero with an ε₂ under 2, or under 5 if that zero is sharp.", "The remaining notes are on the crystal's structure and ground state.", "r²SCAN puts the magnetic metals Cr, Fe and Co too low in energy beside many of their compounds, so one that has been made can seem unstable, most of all where that element is among its competing phases.", "The magnetic orders were compared without spin–orbit coupling, which is strong on Ir, and can change which is lowest.", "r²SCAN can give a metal moments that are too large, or that the real one lacks, and can choose the wrong order."], "values": {"unscreened_plasma_energy_of_free_electrons_eV": 5.68, "polarisation_of_plasmon_and_onset": "none, as they are those of the mean ε", "lowest_plasmon_eV": null, "interband_onset_eV": null, "reflectance_percent": {"450 nm": 64, "550 nm": 65, "633 nm": 68, "650 nm": 69}, "permittivity_at_633_nm": {"ε1": -13, "ε2": 24}, "interband_ε2": {"0.5 eV": 103, "0.75 eV": 77, "1 eV": 53, "1.25 eV": 45, "1.5 eV": 35, "2 eV": 23, "3 eV": 15, "5 eV": 4.7}, "plasmonic_quality_−ε1/ε2_at_633_nm": 0.52, "colour_CIELAB": {"L*": 85, "a*": 1, "b*": 1, "C*": 1}, "sunlight_absorbed_by_an_opaque_piece_percent": 29, "daylight_through_a_10_nm_film_percent": 18, "width_of_hyperbolic_range_eV": 0.0, "absorption_of_a_small_sphere_in_water_um2_per_um3": {"400 to 700 nm": 12, "700 to 1350 nm": 3.0}, "mean_interband_ε2_from_800_to_2500_nm": 59}, "structure": {"cell": {"a": 7.461, "c": 3.59}, "sites": [["Co", "8i", 0.3397, 0, 0], ["Ni", "8h", 0.3298, 0.3298, 0], ["Ir", "2a", 0, 0, 0]], "relaxed_in": "r²SCAN", "starting_structure": "a calculated one from the Alexandria database"}, "ground_state": {"method": "r²SCAN", "program": "dft", "energy_above_hull_meV_per_atom": 26, "magnetic_order": "ferromagnetic"}, "notes_on_the_results": {"notes": ["The mean ε₁ first rises through zero at 10.51 eV, but with an ε₂ of 2.3 that is too damped to count as a plasmon. With such a loss a zero counts only if its width is under a fifth of its energy, and this one's width is 8.29 eV. The mean ε has no plasmon up to 24 eV.", "Up to 8 eV, the mean ε₂ of the transitions between bands has a local peak of 5.2 at 7.1 eV. It is already over 1 at 0.3 eV, the lowest energy that is looked at, so no onset is given.", "The absorption of a small sphere of it in water has no strong, clear peak between 0.5 and 5 eV, but rises to 113 μm² per μm³ by 5 eV. The sphere's plasmon needs ε₁ near −3.5 and a small ε₂."]}, "run_times": {"this_property": ["r²SCAN single point with independent-particle optics (9 atoms, 1,029 k-points, 165 bands, k·p interpolation between the k-points, spin-polarised): 7.7 min on 4 vCPUs (Intel Xeon)."]}}